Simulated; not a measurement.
{"formula": "MnPt3Te8", "space_group": "R-3m", "property": "band gap", "method": {"name": "HSE06, without phonons or spin–orbit coupling", "program": "dft", "known_error": "In our tests HSE06 left no gap in two magnets that are measured to have one of about 1 eV or more."}, "notes": ["The calculation keeps the crystal's symmetry, so it could miss a gap that needs orbitals or charges to order, or atoms to pair.", "The remaining notes are on the crystal's structure and ground state.", "r²SCAN+rVV10 can give a metal moments that are too large, or that the real one lacks, and can choose the wrong order."], "structure": {"cell": {"a": 7.913, "c": 18.112}, "sites": [["Mn", "3a", 0, 0, 0], ["Pt", "9e", 0.5, 0, 0], ["Te", "6c", 0, 0, 0.2562], ["Te", "18h", 0.1646, 0.8354, 0.5869]], "relaxed_in": "r²SCAN+rVV10", "starting_structure": "a calculated one from the Alexandria database"}, "values": {"band_gap_eV": 0.0}, "ground_state": {"method": "r²SCAN+rVV10", "program": "dft", "energy_above_hull_meV_per_atom": 42, "band_gap_eV": 0.0, "band_gap_with_spin_orbit_eV": 0.0, "magnetic_order": "ferromagnetic"}, "notes_on_the_results": {"notes": ["Neither spin has a gap at the Fermi level in HSE06.", "The remaining notes are on the crystal's structure and ground state.", "The crystal's relaxation began in space group C2/m with 12 atoms in the primitive cell, and ended within 0.03 Å of the higher symmetry of space group R-3m.", "Spin–orbit coupling takes the ground state's density of states at the Fermi level from 0.27 to 0.32 per eV per atom."]}, "run_times": {"this_property": ["HSE06 single point with band energies (12 atoms, 48 k-points, bands at 6 k-points, spin-polarised): 69 s on 16 vCPUs (AMD EPYC).", "HSE06 single point with band energies (12 atoms, 48 k-points, bands at 6 k-points, spin-polarised): 2.1 min on 32 vCPUs (Intel Xeon).", "PBEsol+U single point, 2 runs (12 atoms, 2×2×2 k-mesh, spin-polarised): 10 to 11 s each on 4 vCPUs (Intel Xeon).", "PBEsol+U search for the lowest filling of the orbitals (12 atoms, 2×2×2 k-mesh, spin-polarised, light settings): 17 s on 4 vCPUs (Intel Xeon).", "Together these used 88 vCPU-minutes."]}}